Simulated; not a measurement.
{"formula": "SrCaSn", "space_group": "Pnma", "property": "point defect", "of": {"defect": "Ce on Ca's site"}, "method": {"name": "r²SCAN supercell at one k-point, searched from several starting structures in PBEsol, corrected for its size, and set against HSE06's band edges", "program": "VASP 6.6.1, with our DFT code for the band edges and the permittivity, and pydefect 0.10.1 for the correction", "known_error": "Levels of a 4f shell weren't checked against measurement, but in r²SCAN Eu's lay 1.1 and 2.9 eV nearer the valence band, in two crystals, than an empirical model of spectra puts them; formation energies were 0.5 eV off for Schottky and Frenkel pairs, nearly all in halides, and a like calculation of neutral oxygen vacancies was 0.8 eV off."}, "notes": ["Charges from +2 to 0 were calculated, in a supercell of 48 atoms whose images lie 12.8 Å apart. There, at one mean-value k-point, away from Γ, VASP relaxed eleven defect structures with PBEsol, and then, with r²SCAN, the best at each charge that the defect held. A relaxation stops, often at its first step in the second functional, once it is predicted to gain under 4 meV more in the first or 8 meV in the second, and that gain is counted. One that runs out of steps may have up to 50 meV left. The size correction (after Kumagai and Oba) uses a static permittivity of 22 to 23 by axis.", "Where Ce has a partly filled d or f shell, its levels are less sure, since r²SCAN misplaces such a shell. Spin–orbit coupling is left out, though it is strong in the f shell of Ce.", "Only the nearest neighbours are listed, so longer bonds may be left out."], "caution": "Some of these results are doubtful; see the notes after them.", "structure": {"cell": {"a": 8.455, "b": 5.17, "c": 9.609}, "sites": [["Sr", "4c", 0.0211, 0.25, 0.1821], ["Ca", "4c", 0.1488, 0.25, 0.5714], ["Sn", "4c", 0.2652, 0.25, 0.8916]], "relaxed_in": "r²SCAN", "starting_structure": "a measured one from the Crystallography Open Database"}, "values": {"host_band_gap_eV": 0.67, "stable_charges": [1, 0], "further_charges_may_be_stable": true, "transition_levels": [{"charges": "+1/0", "above_valence_band_eV": null, "below_conduction_band_eV": null}], "formation_energy_with_fermi_level_at_valence_band_top_eV": {"+2": 0.21, "+1": -0.27, "0": null}, "formation_energy_with_fermi_level_in_mid_gap_eV": 0.07, "growth_for_these_energies": {"favours_the_defect": "most", "chemical_potentials_from_elements_at_0_K_eV": {"Ce": -0.06, "Ca": -0.35}, "in_equilibrium_with": ["solid Sr₂Sn from the Materials Project", "solid Ce₃Sn from the Materials Project", "solid Ce₅Sn₃ from the Materials Project"]}, "unpaired_electrons": {"+1": 1}}, "ground_state": {"method": "r²SCAN", "program": "our DFT code", "energy_above_hull_meV_per_atom": 0, "magnetic_order": "none"}, "notes_on_the_results": {"notes": ["Aligned by the mean electrostatic potential, HSE06's valence-band top lies 0.08 eV below r²SCAN's, and its conduction-band bottom 0.01 eV below r²SCAN's, whose gap is 0.59 eV with the supercell's settings. These values leave out spin–orbit coupling, which narrows the ground state's gap by 0.04 eV. Unless it is said below, a deep level stays put while those edges move, so its depth changes by that edge's shift.", "The level (+1/0) isn't given: a further electron may well be held like the one before it, but this method can't show how deeply. It isn't known whether the defect can turn negative.", "At a charge of +1, with one unpaired electron and 95% of the atoms' spin on one Ce, it has 4 Sn at 3.17 to 3.21 Å, 3 Sr at 3.83 to 3.97 Å and 2 Ca at 3.92 Å, where Ca had 4 Sn at 3.19 to 3.26 Å, 3 Sr at 3.79 to 3.89 Å and 2 Ca at 3.86 Å.", "These further numbers aren't settled. By r²SCAN's own states, at +2, +1 and 0, (+1/0) lies 0.11 eV inside the conduction band.", "These numbers aren't settled, and are only for information. With the Fermi level at the valence-band top, the formation energy came out at 0.40 eV or less at a charge of 0. A bound isn't a run's energy, but that of the next charge with a weakly bound carrier added.", "With the Fermi level less than 0.27 eV above the valence-band top its energy is below zero, so it would form until it had pushed the Fermi level back.", "The remaining notes are on the crystal's structure and ground state.", "At its size, the gap in r²SCAN is typically 20 to 40% too narrow, by our tests, and can be under half the real one."]}, "run_times": {"this_property": ["Our DFT code, r²SCAN single point, 2 runs (12 atoms): 11 s (24 k-points) and 19 s (90 k-points) on 4 vCPUs (AMD EPYC).", "Our DFT code, HSE06 single point with band energies (12 atoms, 54 k-points, bands at 4 k-points): 2.5 min on 32 vCPUs (AMD EPYC).", "Our DFT code, r²SCAN single point with band energies (12 atoms, 54 k-points, bands at 4 k-points): 13 s on 4 vCPUs (AMD EPYC).", "Our DFT code, r²SCAN DFPT Γ-point phonons, permittivity and Born charges with their ground state (12 atoms, 90 k-points, further k-points of its own for the field's response): 2.3 min on 16 vCPUs (AMD EPYC).", "pydefect, finite-size charge corrections, 7 runs: 2 to 3 s each on 4 vCPUs (AMD EPYC), summing to 18 s.", "Its runs, timed or not, include those on the perfect crystal, and any on an element, but not those behind its hull of competing phases."]}}